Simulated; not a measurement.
{"formula": "Na3VBr6", "space_group": "C2", "property": "magnetocrystalline anisotropy and orbital moments", "method": {"name": "r²SCAN with spin–orbit coupling, in the projected form, by second variation", "program": "dft", "known_error": "Our tests hardly cover such a crystal, and so don't give its error. r²SCAN has no unique form for spins that can tilt. On 60 random magnets with small cells, in the DFT code but with older PAW data and coarser k-meshes, the spin–orbit part in its multicollinear form, which we trust less, differed from the projected form's by a median of 21%, and had the other sign for 6. In the projected form, second variation came within 10% of self-consistent runs for 56 of the 58 of those that had both."}, "notes": ["These values belong to the calculated collinear order, which may well not be the real one, and another order would have others.", "The anisotropy is for 0 K, and includes the dipolar energy. We haven't tested the orbital moments against measurements.", "An element's sites are numbered as they come in the structure.", "The remaining notes are on the crystal's structure and ground state.", "In our tests on five chlorides and bromides, the gap in r²SCAN with a U was up to 1.5 eV too narrow.", "r²SCAN+U+rVV10 can choose the wrong magnetic order, or give one to a crystal that really has none."], "caution": "Some of these results are doubtful; see the notes after them.", "values": {"anisotropy_constant_MJ_per_m3": 0.0049, "anisotropy_energy_meV_per_magnetic_atom": 0.0084, "hard_axis": "[0.29 0 1]", "direction_is_clear_of_the_known_error": false, "spin_magnetisation_T": 0.08, "orbital_moments_μB": {"spins along [1 0 0.06]": {"V": -0.032, "Br1": 0.002, "Br2": 0.002}, "spins along b": {"V": -0.03, "Br1": 0.002, "Br2": 0.002}}}, "structure": {"cell": {"a": 7.1, "b": 12.073, "c": 6.946, "beta": 110.69}, "sites": [["Na", "2a", 0, 0, 0], ["Na", "2a", 0, 0.331, 0], ["Na", "2b", 0, 0.8427, 0.5], ["V", "2a", 0, 0.664, 0], ["Br", "4c", 0.2159, 0.6644, 0.7719], ["Br", "4c", 0.2283, 0.813, 0.2319], ["Br", "4c", 0.2299, 0.5143, 0.233]], "relaxed_in": "r²SCAN+U+rVV10 (U = 1 eV on V)", "starting_structure": "a calculated one, made by putting other elements into a structure from the Materials Project or the Crystallography Open Database and relaxing it with the learned potential PET-OMat"}, "ground_state": {"method": "r²SCAN+U+rVV10", "program": "dft", "energy_above_hull_meV_per_atom": 33, "magnetic_order": "ferromagnetic", "kind_of_order_is_decided_in_this_method": false}, "notes_on_the_results": {"notes": ["These values may be far off, even in sign, since it is an insulator whose V has 2 of one spin's d orbitals, and none of the other's, over 80% full.", "Spin–orbit coupling is added to the collinear state by second variation. In r²SCAN the spin moments within atomic spheres are V 1.84 μB. This calculation leaves out the U, so its moments and gap differ from the ground state's. Without spin–orbit coupling, and on a rough k-mesh, the gap is about 0.9 eV.", "The easiest direction comes out as [1 0 0.06]. Spins along b cost 0.0084 meV per magnetic atom more, and along [0.29 0 1], the hardest, 0.3458. The barrier between the first two is K = 0.0049 MJ/m³, to within about 0.0002 from the k-points and their smearing. K is less than semilocal functionals usually miss by in an insulator, so which direction is easier isn't settled.", "In meV per magnetic atom, the energy along b less that along [1 0 0.06] is made of +0.0084 from spin–orbit coupling in second variation and +0.0001 from the dipolar fields between the atoms (without a sample's shape). Half the change in each element's spin–orbit energy is Na +0.0000, V +0.0070, Br +0.0016. That splits what two elements cause together equally between them, and would add up to the first part if second order were exact.", "Orbital moments are means over a site's atoms, projected on orthogonalised (Löwdin) atomic orbitals, in second variation, and positive where parallel to the atom's spin.", "The anisotropy field 2|K|/M would be 0.146 T and the hardness 0.93, but no field, magnetic hardness or energy product is given as a value, since K's sign isn't settled.", "The dipolar part is summed over the spin density of the run without spin–orbit coupling. It leaves out each atom's field on itself, taking an atom to be all the points that lie nearest to it. With touching spheres as the atoms, it would be +0.0000 meV per magnetic atom, in place of +0.0001.", "In its projected form, r²SCAN sees the spin density only along the direction that is being tested, so a tilt of the spins away from that direction has no exchange field.", "The finest k-mesh has 512 points, with a smearing of 0.05 eV. The directions are compared by their free energies at that smearing. The PAW data and the cutoff, of 429 eV, are the defaults of the DFT code.", "The remaining notes are on the crystal's structure and ground state.", "The magnetic order is undecided, since the lowest states are too close to rank with confidence.", "The gap depends on the order: in r²SCAN+U+rVV10 and on the same k-points, another state, with opposed spins and no net moment, has a gap that is 0.20 eV wider."]}, "run_times": {"this_property": ["r²SCAN single point, 2 runs (10 atoms, spin-polarised): 21 s (36 k-points) and 25 s (4×4×4 k-mesh) on 4 vCPUs (Intel Xeon).", "NumPy and SciPy, dipolar sum over the spin density: 5 s on 4 vCPUs (Intel Xeon).", "r²SCAN single point with force-theorem magnetic anisotropy, continued from the converged state (10 atoms, 4×4×4 k-mesh, 8×8×8 k-mesh for the non-self-consistent bands, spin-polarised): 1.7 min on 4 vCPUs (Intel Xeon).", "Together these used 10 vCPU-minutes."]}}